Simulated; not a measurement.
{"fragment": "H2O", "formula": "H2O", "face": "C54-TiSi₂(131)", "about": "Part of a network of reactions for the thermal atomic layer deposition of TiSi2 on itself. The slab was cut from the crystal at rev-vdW-DF2's lattice (a = 4.805, b = 8.267, c = 8.541 Å), and is 7.5 Å thick, with its lowest 50% of atoms held and Si and Ti outermost. In rev-vdW-DF2 its surface energy is 10% above that of the lowest face that was tried, (111), at chemical potentials midway between those of the film's equilibria with its two neighbouring solids. In rev-vdW-DF2's tests of this slab with Cl, CO and an adatom, a finer k-mesh than the energies' moved an energy of adsorption by up to 0.01 eV (0.8%), a wider cell (where the site was the same) by 0.008 eV (0.5%), and more held layers by 0.01 eV (0.7%), where the percentages are of those energies' mean size. By rev-vdW-DF2's static energies this ending would take up more Si even at the film's Si-poor limit, so a lone fragment here binds to a face that would probably be partly covered. The film is taken to be this form of the crystal, though it may grow in another, or be amorphous.", "method": "Plane-wave PAW DFT. rev-vdW-DF2 made the structures and vibrations, from starts that learned potentials proposed, and r²SCAN+rVV10, optB88-vdW and RPBE are single points on those structures. optB88-vdW is close kin to rev-vdW-DF2, so their agreement shows little, and RPBE has no dispersion, so it binds large fragments too weakly. A star marks what is adsorbed. Each fragment is alone in its cell on a clean face, where a film that grows is crowded and rough. Energies are electronic, with no zero-point energy unless they say so. The slab is Ti24Si48, with its lowest 36 atoms held, in a cell of 1.11 nm² by 22.5 Å, with a dipole correction. Its k-mesh is 2×2 shifted for structures and 3×3 shifted for energies, which are extrapolated from a Gaussian smearing of 0.2 eV. Each energy had a search for lower electronic states. rev-vdW-DF2's also tested for a magnet, and the other methods have spin only where it found one. Free molecules and solids were relaxed in rev-vdW-DF2 too, in cells and meshes of their own, and each method has one cutoff for them and the slab. Atoms count as bonded within 1.22 times the sum of their covalent radii plus 0.1 Å, and hollows of different stacking aren't told apart. Wavenumbers are with the slab held still, so by the reduced mass the stretch of a bond to one of its atoms is too low, by up to about half where that atom is much the lighter.", "search": "The learned potential PET-MAD relaxed 32 starts, which were made by docking it at random sites. It then tried 16 changes to the lowest. Another learned potential relaxed 96 more starts. DFT relaxed 4 of the proposed structures.", "known_errors": ["Against 9 binding energies of H, O and small molecules on Ru, Rh and Ir, derived from measurements, the mean absolute error was 0.33 eV (29% of the mean size) in rev-vdW-DF2, 0.49 (43%) in r²SCAN+rVV10, 0.33 (29%) in optB88-vdW and 0.29 (25%) in RPBE. In rev-vdW-DF2, all of them were too strong. RPBE's error is mostly that of NH₃ and two alkanes, which it binds too weakly or not at all. In rev-vdW-DF2, 7 differences between them of over 0.2 eV (0.61 on average) were 25% off, and 100% had the right sign. So rev-vdW-DF2 missed our pass mark (0.2 eV and 25%, with differences under 50% off and 85% right in sign). Trends between faces are barely tested. No measured case had a halogen, a precursor or a large ligand, or was on Mo or a compound.", "A random 75 early fragments were searched again, about three times as hard and from another seed. In rev-vdW-DF2 that found a state over 0.1 eV lower (3% of a mean formation energy) in 6 of them, by at most 0.8 eV. The larger ones among them had had about 50 to 65 starts on PET-MAD, where later ones have 112."], "adsorption_energy_eV": {"reaction": "H2O(g) → H2O*", "rev-vdW-DF2": -1.12, "r²SCAN+rVV10": -1.25, "optB88-vdW": -1.13, "RPBE": -0.74, "range": "0.51 eV, 48% of their mean size (0.13 eV without RPBE)", "signs": "agree"}, "desorption": {"about": "Whole, by detailed balance with an ideal gas, assuming that every collision sticks with no barrier, on 15 sites a nm². It may react sooner. The adsorbate's atoms vibrate harmonically on a rigid slab, with imaginary modes and those under 50 cm⁻¹ raised to that, which understates the entropy of what is loosely bound.", "°C": [200, 300, 400], "rev-vdW-DF2_zero_point_change_on_adsorbing_eV": 0.08, "free_energy_of_adsorption_at_10_Pa_eV": {"rev-vdW-DF2": [-0.03, 0.18, 0.39], "r²SCAN+rVV10": [-0.16, 0.05, 0.26], "optB88-vdW": [-0.04, 0.17, 0.38], "RPBE": [0.35, 0.56, 0.77]}, "log10_rate_constant_per_s": {"rev-vdW-DF2": [3.9, 5.8, 7.1], "r²SCAN+rVV10": [2.6, 4.7, 6.2], "optB88-vdW": [3.8, 5.7, 7.0], "RPBE": [8.0, 9.2, 10.0], "range": [5.4, 4.5, 3.8], "range_without_RPBE": [1.3, 1.1, 0.9]}}, "in_rev-vdW-DF2": {"bonded": "O to 1 Ti", "bonds_to_the_slab_Å": {"O1–Ti(s)": [2.17]}, "own_bonds_Å": {"O1–H2": 0.98, "O1–H3": 0.98}, "bader_charge_e": 0.01, "bader_charges_e": {"O1": -1.16, "H2": 0.58, "H3": 0.59}, "work_function_eV": {"clean": 4.38, "with_it": 3.93}, "d_band_centre_of_the_bonded_atoms_when_clean_eV": 0.95, "largest_move_of_a_slab_atom_Å": 0.07, "wavenumbers_cm-1": "70 89 200 296 433 516 1544 3546 3643", "structure_Å": "O1 0.00 0.00 2.13; H2 0.88 -0.35 2.39; H3 0.01 0.96 2.32; Ti(s) -0.28 -0.33 0.00"}, "run_times": ["a search for a fragment's poses with the learned potential PET-MAD (75 atoms): 190 s on 16 vCPUs (Intel Xeon).", "relaxations with a learned potential, and not DFT (75 atoms): 20 s on one shared H100.", "rev-vdW-DF2 relaxation of a slab, 5 runs (72 to 75 atoms): 31 to 127 s each on 16 vCPUs (AMD EPYC, Intel Xeon).", "rev-vdW-DF2 single point on a slab, with a search for lower electronic states, 3 runs (72 to 75 atoms): 17 to 448 s each on 16 vCPUs (AMD EPYC, Intel Xeon).", "r²SCAN+rVV10 single point on a slab, with a search for lower electronic states, 2 runs (72 to 75 atoms): 97 to 181 s each on 16 vCPUs (AMD EPYC, Intel Xeon).", "optB88-vdW single point on a slab, with a search for lower electronic states, 2 runs (72 to 75 atoms): 41 to 56 s each on 16 vCPUs (AMD EPYC, Intel Xeon).", "RPBE single point on a slab, with a search for lower electronic states, 2 runs (72 to 75 atoms): 38 to 54 s each on 16 vCPUs (Intel Xeon).", "rev-vdW-DF2 force constants of an adsorbate by finite differences in the DFT code (75 atoms): 183 s on 16 vCPUs (AMD EPYC)."]}